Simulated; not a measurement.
{"formula": "NbIr", "space_group": "P4/mmm", "property": "relaxed structure and ground state", "method": {"name": "SCAN", "program": "VASP 6.6.1", "in_general": "The crystal is relaxed with density functional theory in VASP, a plane-wave PAW code, using SCAN, a meta-GGA functional, with spin. DFT starts from a learned potential's guess (PET-MAD or PET-OMat) where that lies near the starting structure, and from the starting structure too where the guess goes far. A few collinear magnetic orders are tried wherever a moment survives, and the relaxation keeps the starting symmetry unless such an order lowers it. All this is at 0 K, for perfectly ordered crystals, without zero-point energy, spin–orbit coupling, a Hubbard U or long-range dispersion forces. VASP gives the energies, forces and stresses, and our own optimiser moves the atoms and the cell, with the stress corrected for the finite cutoff."}, "values": {"volume_Å3_per_atom": 15.6, "density_g_per_cm3": 15.18, "formation_energy_eV_per_atom": -0.681, "band_gap_eV": 0.0, "magnetic_order": "none"}, "structure": {"cell": {"a": 2.848, "c": 3.847}, "sites": [["Nb", "1a", 0, 0, 0], ["Ir", "1d", 0.5, 0.5, 0.5]], "relaxed_in": "SCAN", "starting_structure": "a measured one from the Crystallography Open Database", "before_relaxation": {"space_group": "P4/mmm", "cell": {"a": 2.848, "c": 3.863}, "sites": [["Nb", "1a", 0, 0, 0], ["Ir", "1d", 0.5, 0.5, 0.5]]}}, "measured": ["Measured at an unlisted temperature: a = 2.848 Å and c = 3.863 Å (Giessen and Grant, Acta Crystallographica, 1964; COD 2310164). The relaxed volume is 0.4% smaller."], "notes_on_the_results": {"notes": ["Relaxed NbIr: space group P4/mmm, 2 atoms in the primitive cell, 15.60 Å³ per atom, 15.18 g/cm³", "Neighbours: Nb has 8 Ir at 2.78 Å and 4 Nb at 2.85 Å [cuboctahedron]. Ir has 8 Nb at 2.78 Å and 4 Ir at 2.85 Å [cuboctahedron].", "Formation energy: −0.681 eV per atom, from bcc Nb (space group Im-3m) and fcc Ir (space group Fm-3m).", "Magnetism: no moments. No lower state came from starting with parallel or opposed spins. The first, coarse run had moments, which died in the relaxation.", "Band gap (SCAN): none, so it is a metal. The density of states at the Fermi level, averaged over about 0.1 eV, is 0.75 per eV per atom."]}, "run_times": {"this_calculation": ["VASP, SCAN single point, 12 runs (light settings): from 28 s (2 atoms, 1,280 k-points) to 26 min (4 atoms, 686 k-points, spin-polarised) on 4 vCPUs, summing to 77 min.", "The learned potential PET-OMat, finite-difference Hessian to precondition DFT's relaxation, 3 runs (2 atoms): 7 to 8 s each on 4 vCPUs (Intel Xeon), summing to 23 s.", "VASP, SCAN relaxation, 3 runs (2 atoms): from 2.0 min (3,380 k-points, 4 steps) to 3.7 min (1,372 k-points, spin-polarised, 3 steps) on 16 vCPUs, summing to 8.1 min.", "VASP, SCAN single point with band energies (2 atoms, 1,372 k-points, bands at 315 k-points): 72 s on 4 vCPUs (Intel Xeon).", "Together these used 7.4 vCPU-hours."]}}